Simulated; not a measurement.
{"formula": "La3Se4", "space_group": "I-43d", "property": "optical response and colour of a metal", "method": {"name": "r²SCAN+rVV10", "program": "dft", "known_error": "In our tests on 21 metals, its reflectance near 633 nm missed the measured one by 4 percentage points in the median, but by 19 to 28 in copper, TiN and AuAl₂, and in an earlier test by 38 in VN."}, "notes": ["The spectrum is that of independent particles, without local fields or spin–orbit coupling. The free electrons' damping isn't calculated, but taken as 0.1 eV. The transitions between bands are smeared by 0.1 eV, and their lifetimes, which would smooth peaks and dips, are left out.", "A reflectance is a flat surface's at normal incidence, and the colour is that of its mirror reflection in daylight. They and ε are means over polarisations. The film is free-standing and has that mean ε, and the sunlight is AM1.5G. The sphere is far smaller than the wavelength, and a value for a range is a mean over photon energy.", "r²SCAN+rVV10 misplaces the f levels of La, so the transitions from or to them are unreliable.", "The lowest plasmon is taken as the first energy at which ε₁ rises through zero with an ε₂ under 2, or under 5 if that zero is sharp. The strongest peak of energy loss can lie far higher. Over 8 eV ε₁ often grazes zero, so the plasmon can be many eV wide, and another zero could have counted. Its energy hasn't been tested against measurement."], "values": {"unscreened_plasma_energy_of_free_electrons_eV": 2.07, "lowest_plasmon_eV": 10.3, "interband_onset_eV": null, "reflectance_percent": {"450 nm": 30, "550 nm": 22, "633 nm": 19, "650 nm": 18}, "permittivity_at_633_nm": {"ε1": 6.1, "ε2": 1.7}, "interband_ε2": {"0.5 eV": 6.0, "0.75 eV": 7.9, "1 eV": 5.8, "1.25 eV": 2.8, "1.5 eV": 2.5, "2 eV": 1.5, "3 eV": 6.7, "5 eV": 11}, "colour_CIELAB": {"L*": 54, "a*": 1, "b*": -11, "C*": 11}, "sunlight_absorbed_by_an_opaque_piece_percent": 73, "daylight_through_a_10_nm_film_percent": 74, "absorption_of_a_small_sphere_in_water_um2_per_um3": {"400 to 700 nm": 4.5, "700 to 1350 nm": 9.2}, "mean_interband_ε2_from_800_to_2500_nm": 5.0}, "structure": {"cell": {"a": 9.057}, "sites": [["La", "12a", 0.375, 0, 0.25], ["Se", "16c", 0.0752, 0.0752, 0.0752]], "relaxed_in": "r²SCAN+rVV10", "starting_structure": "a measured one from the Crystallography Open Database"}, "ground_state": {"method": "r²SCAN+rVV10", "program": "dft", "energy_above_hull_meV_per_atom": 6, "magnetic_order": "none"}, "notes_on_the_results": {"notes": ["The mean ε₁ first rises through zero at 0.73 eV, but with an ε₂ of 8.4 that is too damped to count as a plasmon. The lowest zero that is sharp, or has little loss, is the plasmon at 10.30 eV.", "Up to 8 eV, the mean ε₂ of the transitions between bands has local peaks of 10 at 0.8 eV, 7.0 at 3.0 eV and 11 at 4.2 eV. It is already over 1 at 0.3 eV, the lowest energy that is looked at, so no onset is given. A clear window, in which it stays under 1 just above the plasmon, is looked for only where the plasmon lies under 5 eV.", "Between 0.5 and 5 eV, a small sphere of it in water absorbs with its most prominent peak at 1.04 eV, where its cross-section for each volume is 20 μm² per μm³ and ε is −1.5 + 4.8i. By 5 eV that cross-section has risen further, to 36. The sphere's plasmon needs ε₁ near −3.5 and a small ε₂."]}, "run_times": {"this_property": ["r²SCAN+rVV10 single point with independent-particle optics (14 atoms, 6×6×6 k-mesh, 174 empty bands): 20 min on 4 vCPUs (AMD EPYC)."]}}